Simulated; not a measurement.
{"material": "amorphous Si₇₃Ca₁₉Y₈ oxide", "family": "silicate glasses and oxynitrides", "design": {"base": "Si", "second": "Ca", "second_percent": 19, "third": "Y", "third_percent": 8, "fourth": null, "fourth_percent": 0, "nitrogen": 0}, "nominal_atomic_percent": {"Ca": 6.86, "O": 63.9, "Si": 26.35, "Y": 2.89}, "method": "One cell of this glass, which learned potentials quenched from the melt and DFT then relaxed. One cell's values scatter about the glass's. Springs kept the hot anions from pairing. So fast a quench leaves more disorder than a real glass has, and the composition may really crystallise or unmix. VASP then calculated the cells in r²SCAN+rVV10 at one k-point, without spin. A cell counts as relaxed if no force is over 0.15 eV/Å. A learned potential proposes how the ions follow a strain or a field, and directions in which it slides are pinned. That can leave one cell's modulus a fifth too high. The moduli are Voigt's averages, an upper bound. Neighbours are counted within 1.32 times the cation's usual distance to its three nearest anions, and their means are over the cations. The mean bond length averages each kind of bond's median. The formation energy is from the elements' crystals and molecules, whose runs had their own cutoff and k-meshes, with no correction. The electrons' responses are plain r²SCAN's. The spectrum is of independent electrons on a finer mesh, with the empty bands raised by HSE06's shift. Tauc's line is fitted where α is 30,000 to 200,000 per cm, and no gap is given where it ends well below the cells' lowest transitions. The index is at 633 nm, from ε∞ in a finite field, with that spectrum's dispersion.", "check_against_measurements": {"summary": "Against measurements on dense films and bulk glasses of oxides and oxynitrides, this method's mean error, and its root-mean-square error in a change, were: density 1% low and 5% (45 cases); Young's modulus 18% low and 21% (29 cases); index 1% high and 3% (34 cases); dielectric constant κ 3% low and 37% (76 cases); Tauc gap 13% low and 23% (31 cases, and 1 with no value). Over amorphous materials of all sorts, they were 1% high and 2% for 50 bond lengths, and 1% high and 13% for 53 coordination numbers. No formation energy or thermal conductivity was compared.", "properties": {"density": {"bar": "met", "least_change_taken_as_resolved": "12%"}, "Young's modulus": {"bar": "missed, with an error in a change of 21% (23% among films), against a bar of 11% and 64% for predicting no change", "least_change_taken_as_resolved": "26%"}, "refractive index": {"bar": "missed, with an error in a change of 4.1% among films, against a bar of 3.5% and 19% for predicting no change", "least_change_taken_as_resolved": "7%"}, "dielectric constant κ": {"bar": "missed, with an error in a change of 37% (45% among films), against a bar of 15% and 90% for predicting no change", "least_change_taken_as_resolved": "57%"}, "Tauc gap": {"bar": "missed, with an error in a change of 23%, against a bar of 9% and 39% for predicting no change", "least_change_taken_as_resolved": "26%"}, "mean bond length": {"bar": "missed, with an error in a change of 2.7% among films, against a bar of 2% and 22% for predicting no change", "least_change_taken_as_resolved": "4%"}, "mean coordination number": {"bar": "missed, with an error in a change of 13% (15% among films), against a bar of 10% and 69% for predicting no change", "least_change_taken_as_resolved": "17%"}}}, "atoms_in_the_cell": {"Ca": 7, "O": 65, "Si": 26, "Y": 4}, "density_g_per_cm3": 2.683, "youngs_modulus_gpa": 75.51, "mean_coordination": 4.676, "mean_bond_length_angstrom": 1.912, "formation_energy_ev_per_atom": -3.145, "bulk_modulus_gpa": 57.401, "shear_modulus_gpa": 29.479, "failures": [], "structure_from_the_learned_potential": {"cubic_cell_side_angstrom": 11.446, "positions_angstrom": {"Ca": [[10.264, 9.843, 1.406], [7.659, 0.982, 11.354], [8.645, 7.153, 7.029], [10.252, 2.108, 8.432], [4.849, 10.632, 1.711], [2.883, 5.086, 3.862], [8.228, 2.435, 3.508]], "O": [[1.701, 7.101, 1.016], [8.298, 6.37, 9.932], [7.464, 5.325, 6.357], [2.485, 2.485, 10.305], [5.679, 6.313, 10.227], [10.028, 11.153, 8.637], [3.893, 4.933, 6.043], [9.374, 4.111, 7.656], [7.532, 7.781, 4.975], [0.394, 3.095, 0.264], [0.682, 0.619, 9.765], [4.798, 8.517, 2.082], [10.663, 2.518, 3.669], [9.185, 0.236, 2.428], [3.658, 7.497, 5.708], [6.92, 4.518, 8.792], [10.862, 6.664, 6.774], [4.081, 6.064, 1.132], [4.206, 10.836, 6.997], [1.0, 4.14, 4.961], [6.849, 8.545, 11.28], [4.26, 0.702, 4.735], [10.768, 7.066, 10.221], [1.228, 8.45, 5.795], [6.608, 3.552, 4.399], [7.603, 10.248, 9.432], [9.687, 5.098, 0.322], [2.173, 4.99, 10.971], [3.601, 2.954, 3.809], [3.872, 2.049, 7.187], [5.771, 9.861, 5.184], [2.57, 0.083, 0.11], [0.534, 3.816, 9.108], [2.286, 7.581, 3.515], [3.188, 9.85, 4.686], [8.328, 4.733, 2.605], [5.846, 10.935, 11.178], [3.299, 7.313, 10.362], [8.073, 0.279, 7.338], [11.196, 2.43, 6.353], [6.746, 6.89, 1.871], [8.094, 1.916, 9.371], [7.07, 2.697, 7.041], [11.159, 9.623, 10.489], [7.162, 4.566, 0.058], [9.913, 0.354, 11.228], [9.062, 7.622, 0.725], [4.409, 6.715, 8.04], [3.247, 0.269, 9.132], [7.913, 9.424, 2.067], [5.765, 0.876, 8.538], [8.66, 2.696, 1.125], [2.98, 0.572, 2.527], [4.966, 6.102, 3.502], [0.011, 8.504, 2.516], [9.523, 8.767, 8.548], [2.315, 9.6, 1.777], [5.256, 8.85, 9.374], [1.9, 6.274, 7.184], [1.527, 1.497, 4.515], [8.138, 10.4, 4.457], [6.613, 0.306, 2.599], [0.434, 0.02, 1.721], [7.928, 9.354, 6.884], [0.7, 8.357, 8.376]], "Si": [[1.325, 3.647, 10.528], [10.806, 11.172, 10.07], [0.342, 2.628, 4.842], [1.959, 11.162, 1.564], [6.986, 5.394, 10.123], [7.56, 8.113, 1.183], [5.049, 6.969, 2.142], [4.395, 10.655, 5.426], [7.309, 9.325, 5.351], [10.882, 8.447, 9.373], [7.229, 1.421, 8.123], [2.817, 6.337, 0.127], [7.779, 4.172, 7.433], [8.446, 4.302, 1.072], [0.766, 7.494, 7.007], [2.584, 8.381, 4.904], [4.667, 7.341, 9.503], [8.604, 10.297, 8.124], [3.019, 1.47, 3.9], [9.494, 6.514, 11.039], [3.529, 6.289, 6.781], [6.32, 9.71, 10.281], [7.897, 10.866, 2.918], [1.503, 8.218, 2.18], [2.255, 0.904, 10.197], [4.242, 0.722, 7.952]], "Y": [[7.022, 5.659, 4.121], [0.148, 4.524, 7.057], [4.973, 3.058, 5.635], [10.708, 1.832, 1.539]]}}, "structure_relaxed_by_dft": {"cubic_cell_side_angstrom": 11.42, "positions_angstrom": {"Ca": [[10.202, 9.851, 1.414], [7.64, 0.992, 11.364], [8.63, 7.124, 7.043], [10.219, 2.08, 8.41], [4.787, 10.583, 1.632], [2.858, 5.057, 3.848], [8.213, 2.455, 3.509]], "O": [[1.689, 7.09, 0.956], [8.3, 6.35, 9.872], [7.43, 5.307, 6.372], [2.519, 2.493, 10.279], [5.683, 6.343, 10.169], [10.057, 11.119, 8.624], [3.913, 4.914, 6.021], [9.349, 4.086, 7.658], [7.483, 7.75, 4.991], [0.47, 3.11, 0.323], [0.701, 0.649, 9.756], [4.77, 8.493, 2.112], [10.642, 2.507, 3.675], [9.088, 0.281, 2.413], [3.647, 7.467, 5.644], [6.889, 4.469, 8.797], [10.85, 6.652, 6.81], [4.081, 6.069, 1.079], [4.043, 10.764, 6.973], [1.002, 4.123, 4.973], [6.774, 8.572, 11.265], [4.249, 0.694, 4.754], [10.783, 7.043, 10.192], [1.224, 8.421, 5.763], [6.595, 3.536, 4.411], [7.645, 10.226, 9.43], [9.673, 5.114, 0.335], [2.196, 5.009, 10.867], [3.588, 2.943, 3.813], [3.85, 2.028, 7.208], [5.745, 9.838, 5.255], [2.545, 0.106, 0.148], [0.515, 3.777, 9.108], [2.24, 7.537, 3.471], [3.172, 9.813, 4.614], [8.305, 4.728, 2.619], [5.819, 10.97, 11.102], [3.306, 7.358, 10.305], [8.134, 0.277, 7.311], [11.169, 2.413, 6.365], [6.725, 6.882, 1.851], [8.044, 1.877, 9.365], [7.05, 2.666, 7.035], [11.176, 9.608, 10.489], [7.143, 4.601, 0.075], [9.908, 0.365, 11.215], [9.025, 7.649, 0.667], [4.432, 6.736, 7.982], [3.276, 0.236, 9.166], [7.896, 9.409, 2.064], [5.769, 0.74, 8.411], [8.656, 2.715, 1.109], [2.964, 0.556, 2.549], [4.938, 6.054, 3.473], [11.379, 8.446, 2.454], [9.555, 8.747, 8.529], [2.281, 9.567, 1.766], [5.273, 8.877, 9.288], [1.921, 6.26, 7.164], [1.524, 1.475, 4.541], [8.094, 10.371, 4.453], [6.507, 0.261, 2.6], [0.404, 0.025, 1.776], [7.932, 9.326, 6.887], [0.76, 8.362, 8.364]], "Si": [[1.35, 3.645, 10.507], [10.814, 11.156, 10.063], [0.342, 2.61, 4.856], [1.927, 11.134, 1.593], [6.968, 5.397, 10.093], [7.524, 8.115, 1.163], [5.032, 6.943, 2.126], [4.347, 10.607, 5.416], [7.282, 9.298, 5.367], [10.914, 8.433, 9.363], [7.22, 1.372, 8.091], [2.823, 6.35, 0.074], [7.751, 4.143, 7.436], [8.426, 4.321, 1.079], [0.79, 7.482, 7.0], [2.565, 8.346, 4.846], [4.673, 7.373, 9.442], [8.637, 10.263, 8.112], [3.014, 1.456, 3.915], [9.486, 6.515, 10.993], [3.544, 6.276, 6.742], [6.312, 9.734, 10.225], [7.825, 10.847, 2.92], [1.462, 8.177, 2.136], [2.274, 0.912, 10.193], [4.206, 0.667, 7.927]], "Y": [[6.992, 5.645, 4.136], [0.149, 4.51, 7.071], [4.968, 3.027, 5.648], [10.689, 1.855, 1.543]]}}, "run_times": ["melt and quench on the learned potential PET-MAD-S 1.6 (with VASP's single points, to correct its pressure), 6 runs (97 to 102 atoms): 4,007 to 6,619 s each on 4 vCPUs (AMD EPYC, Intel Xeon).", "r²SCAN+rVV10 relaxation in VASP, 6 runs (97 to 102 atoms): 371 to 961 s each on 16 vCPUs (AMD EPYC, Intel Xeon).", "r²SCAN response to a field in VASP, 4 runs (97 to 102 atoms): 1,479 to 2,853 s each on 16 vCPUs (AMD EPYC).", "r²SCAN+rVV10 force constants in VASP, 4 runs (97 to 102 atoms): 430 to 932 s each on 16 vCPUs (AMD EPYC, Intel Xeon).", "r²SCAN+rVV10 elastic constants in VASP, 6 runs (97 to 102 atoms): 957 to 1,688 s each on 16 vCPUs (AMD EPYC).", "HSE06 levels in VASP, 4 runs (97 to 102 atoms): 148 to 294 s each on 16 vCPUs (AMD EPYC, Intel Xeon).", "r²SCAN optical spectrum in VASP, 4 runs (97 to 102 atoms): 398 to 845 s each on 16 vCPUs (AMD EPYC, Intel Xeon)."]}